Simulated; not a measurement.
{"defect": "interstitial O", "place": "3.8 Å into the amorphous Al₂O₃ from interface 1, the Ga face, (0001), of GaN under Al₂O₃", "stack": "Al₂O₃ on GaN(0001)", "series": ["interstitial O in a stack of Al₂O₃ on GaN(0001), by its depth at interface 1, the Ga face, (0001), of GaN under Al₂O₃", "interstitial O beside site 207 in a stack of Al₂O₃ on GaN(0001), and in stacks of the same bonding, by the channel's share of Al"], "model": "The clean cell has 285 atoms and is 11.5 × 11.5 Å in the plane. It repeats 13 Å of GaN and 11 Å of amorphous Al₂O₃, with no vacuum. The cell is a periodic stack of 13 Å of GaN(0001), at its own r²SCAN lattice in the plane, and 11 Å of amorphous Al₂O₃, of about 3.2 g/cm³. The channel's two faces have 14 Ga–O, 12 N–Al, 3 N–H and 1 Ga–H bonds. The film has just enough oxygen to close every shell. The learned potentials NEP89 and PET-MAD melted the film and cooled it over about 110 ps, with restraints that kept the faces' chosen bonds, the layers and a small dipole, and hindered its crystallising. It was chosen from several such quenches for a clean gap and a weak field in the channel, in r²SCAN. r²SCAN made and undid 24 defects in it, to let it settle, and relaxed its atoms and its period. A real interface has many local structures, and this is only one model. The disorder of so small a cell leaves a built-in field of about 0.9 V/nm in the film, in HSE06, which shifts its levels with depth. The Al₂O₃ has partly ordered, following the crystal, with its O in five planes, so it is no true glass, though its band edges are taken as the glass's.", "method": "Plane-wave PAW DFT in our DFT code, with waves that fade out about a cutoff of 510 eV and end at 561, the one k-point (¼, ¼, ¼) and 0.01 eV of Gaussian smearing. The meta-GGA r²SCAN and the screened hybrid HSE06 each relaxed all the atoms, at a fixed lattice. The learned potential PET-MAD, which knows no charge, relaxed 120 starts near this site and proposed 32 forms. Rough neutral single points, and then the relaxed states' orbitals, suggested which charges could be stable with the Fermi level between about -0.8 and 4.6 eV on HSE06's scale below. No charge past ±4 was tried, nor past ±2 in a cell that differs from the clean one only by an O atom or an added H. r²SCAN relaxed the likeliest forms, and some that were built by rule, with the charge +2, +1, 0, −1 or −2. In each charge that it held, it also relaxed any new form among the lowest two that another learned potential found from those forms and 32 or more distortions. That search had two rounds, whose starts and forms are counted together, repeats included. The second had more and other distortions, and handed up to twice as many forms to r²SCAN. HSE06 relaxed the lowest of them and further starts, with the charge 0, −1 or −2. Each charge's lowest state was then solved again, in every functional, with a free spin and a search for lower electronic states. A charge counts only if it stays at the defect. Its periodic images are removed by this study's own solution of Komsa and Pasquarello's model, with a Gaussian charge and a fitted dipole between layers of calculated permittivity, lined up at the far atoms. As a check, HSE06 relaxed each state again in a cell of twice the area, without that search. A layer's band edges are calculated apart, in the same functional on a k-mesh, and lined up by the potential at its inner atoms. They are the bulk material's, and lack a thin layer's confinement, though a monolayer's are those of the lone sheet. A crystal's have r²SCAN's shift from spin–orbit coupling, which nothing else has, and a glass's lie in the tails of its bands. No energy has vibrations or temperature.", "known_errors": "Against 10 measured levels of dangling bonds at Si and SiC under SiO₂, HSE06 was 0.58 eV off on average (28% of the gap). That failed our check, as it did no better between like cases than predicting no change. On Si its +1/0 levels were on average 0.31 eV too low (28%), and its 0/−1 levels 0.13 eV too high (12%). On SiC those of a C adatom over a second-layer C, which may not be the measured centre, were 2.01 eV too high (62%). On the hollow site, which was tried afterwards, its +1/0 level was 0.43 eV too low (13%), and its 0/−1 level 0.92 eV too high (28%). Against 46 measured levels of main-group defects in bulk crystals, placed in the middle of such stacks' channels, HSE06 gave a value for 43, and was 0.13 eV off on average (7% of the gap). That missed our marks, but beat predicting no change between like cases. Against 24 measured levels of transition metals placed likewise, HSE06 was 0.18 eV off on average (13% of the gap). That passed our check. Against 9 measured levels in insulators, which are less surely assigned, HSE06 gave a value for 7, and was 0.54 eV off on average (8% of the insulator's calculated gap), mostly too low. That missed our marks, but beat predicting no change between like cases. Against 36 measured valence offsets at insulators, HSE06 was 0.73 eV off on average (36% of their size), mostly too low. That missed our marks, but beat predicting no change between like cases. HSE06's isotropic hyperfine couplings were a median of 22% from 9 measured ones. That missed our marks, but beat predicting no change between like cases. This stack's HSE06 barrier for holes from GaN into amorphous Al₂O₃, at its (0001) face, is 0.65 eV (60%) under the median of 5 laboratories' measurements, which span 1.4 eV. This stack's HSE06 barrier for holes from GaN into amorphous Al₂O₃, at its (000-1) face, is 0.56 eV (28%) under one laboratory's measurement. This stack's HSE06 barrier for electrons from GaN into amorphous Al₂O₃, at its (0001) face, is 0.40 eV (18%) under one laboratory's measurement. A 4×4 k-mesh moved r²SCAN's formation energies of seven defects by up to 0.03 eV (about 1%) in a stack on Si that is 12 Å wide, and a Si vacancy's by 0.18 eV (about 5%) in one of 11 Å. The search for forms had one round unless the method says two, and it can miss a lower one, above all in a glass. After one round, a harder search put some charge over 0.1 eV lower in r²SCAN in 18 of 70 random defects, by 0.55 eV on average (19% of those formation energies) and up to 1.3. After two, a third round did so in 8 of 50 others, by 0.47 eV on average (23% of those formation energies) and up to 1.0. A state with fewer than two unpaired electrons had our DFT code's light search for lower electronic states, and its standard one lowered none of 180 such states. In 139 defects, VASP's r²SCAN levels on the same structures differed by 0.02 eV on average (0.8% of the first layer's HSE06 gap).", "notes": ["The defect may have further levels in its own layer's wider gap, since a charge whose orbital lies in the bands of GaN can't be kept on it here."], "conventions": "Edges, levels and orbitals count from each functional's own valence edge of GaN, where that layer comes nearest to the defect. A formation energy has the Fermi level there, and exchanges atoms with O₂ molecules. Atoms keep their numbers in the clean stack. The near atoms' places count from the defect's centre, with z across the layers. Each is at its periodic image nearest that, so a bond may cross the cell's edge. An IAO charge is an atom's charge in our DFT code's intrinsic atomic orbitals. A distortion includes any shift of whole layers against each other, which so small a cell can exaggerate.", "band_edges_eV": {"HSE06": {"GaN": {"valence": 0.0, "conduction": 3.21}, "amorphous Al₂O₃": {"valence": -0.82, "conduction": 4.62}}, "HISS": {"GaN": {"valence": 0.0, "conduction": 4.06}, "amorphous Al₂O₃": {"valence": -1.06, "conduction": 5.45}}, "TASK": {"GaN": {"valence": 0.0, "conduction": 3.11}, "amorphous Al₂O₃": {"valence": -0.67, "conduction": 5.45}}, "r²SCAN": {"GaN": {"valence": 0.0, "conduction": 2.36}, "amorphous Al₂O₃": {"valence": -0.54, "conduction": 3.83}}, "G₀W₀ from HSE06, in the bulk crystal, on HSE06's scale, with no like correction to the defect's levels": {"known_error": "G₀W₀'s edges aren't shown to be better than the hybrids'. It has no vertex terms or vibrations, its gap of Si is 1.41 eV, or 26% over the 1.12 measured at room temperature, and a start from r²SCAN made seven crystals' gaps 6 to 15% narrower.", "GaN": {"valence": -0.8, "conduction": 3.11}}}, "lowest held charges as the Fermi level rises through the gap of GaN": {"HSE06": ["0", "−2"], "HISS": ["0", "−2"], "TASK": ["0", "−2"], "r²SCAN": ["0", "−2"]}, "charge_transition_levels": [{"charges": "0/−1", "eV": {"HSE06": 1.36, "HISS": 1.76, "TASK": 0.58, "r²SCAN": 0.57}, "against GaN": {"in the gap": ["HSE06", "HISS", "TASK", "r²SCAN"]}, "in_HSE06": {"both_charges_can_be_the_lowest": false, "mass_weighted_distortion_angstrom_root_u": 6.4, "note": "The two charges differ in their bonds, so the distortion and any relaxation energy include that rebonding, which may have a barrier.", "from the edges of GaN, eV": {"over_valence": 1.36, "under_conduction": 1.85}, "from the edges of amorphous Al₂O₃, eV": {"over_valence": 2.18, "under_conduction": 3.26}, "eV in a cell of twice the area": 1.33}}, {"charges": "0/−2", "eV": {"HSE06": 1.12, "HISS": 1.42, "TASK": 0.44, "r²SCAN": 0.51}, "against GaN": {"in the gap": ["HSE06", "HISS", "TASK", "r²SCAN"]}, "in_HSE06": {"both_charges_can_be_the_lowest": true, "mass_weighted_distortion_angstrom_root_u": 8.5, "note": "The two charges differ in their bonds, so the distortion and any relaxation energy include that rebonding, which may have a barrier.", "from the edges of GaN, eV": {"over_valence": 1.12, "under_conduction": 2.09}, "from the edges of amorphous Al₂O₃, eV": {"over_valence": 1.94, "under_conduction": 3.5}, "eV in a cell of twice the area": 1.14}}, {"charges": "−1/−2", "eV": {"HSE06": 0.88, "HISS": 1.09, "TASK": 0.29, "r²SCAN": 0.45}, "against GaN": {"in the gap": ["HSE06", "HISS", "TASK", "r²SCAN"]}, "in_HSE06": {"both_charges_can_be_the_lowest": false, "mass_weighted_distortion_angstrom_root_u": 5.5, "note": "The two charges differ in their bonds, so the distortion and any relaxation energy include that rebonding, which may have a barrier.", "from the edges of GaN, eV": {"over_valence": 0.88, "under_conduction": 2.33}, "from the edges of amorphous Al₂O₃, eV": {"over_valence": 1.7, "under_conduction": 3.73}, "at the fixed atoms of charge −1": {"vertical_level_eV": 3.38, "relaxation_energy_eV": 2.5}, "eV in a cell of twice the area": 0.94}}], "U = E(q+1) + E(q−1) − 2E(q), in eV, by q": {"−1": {"HSE06": -0.47, "HISS": -0.68, "TASK": -0.29, "r²SCAN": -0.12}}, "charge_states": [{"charge": "0", "formation_energy_eV": {"HSE06": 0.64, "HISS": 0.62, "r²SCAN": 0.5}, "in_HSE06": {"net_spin_moment_mu_B": 0, "atoms": [{"atom": "O286", "bonds_angstrom": {"O217": 1.45, "Al178": 1.956, "Al276": 1.963}, "bond_angles_degrees": [102.9, 105.3, 135.6], "iao_charge": -0.43}, {"atom": "O177", "bonds_angstrom": {"Al214": 1.787, "Al255": 1.918, "Al174": 2.044}, "bond_angles_degrees": [89.4, 128.0, 142.0], "iao_charge": -0.88, "iao_charge_in_the_clean_stack": -0.92}, {"atom": "Al200", "bonds_angstrom": {"O162": 1.794, "O278": 1.831, "O157": 1.868, "O161": 1.912, "O232": 1.932}, "iao_charge": 1.31, "iao_charge_in_the_clean_stack": 1.29}], "new_bonds_angstrom": {"O155–Al228": 2.25, "Al174–O177": 2.04, "Al178–O286": 1.96, "O217–O286": 1.45, "Al276–O286": 1.96}, "broken_bonds_angstrom": {"O177–Al200": 2.68}, "largest_move_of_a_host_atom_angstrom": {"within 5 Å": 0.61, "beyond": 0.26}, "included_correction_for_periodic_images_eV": 0.0, "near_atoms_angstrom": {"O286": [0.0, 0.0, 0.0], "O217": [0.56, -1.02, 0.86], "Al178": [0.41, 1.7, 0.88], "Al276": [0.26, -0.75, -1.8], "O207": [2.13, 0.94, 0.92], "O234": [-0.89, -2.07, -1.09], "Al209": [-0.63, -2.37, 0.65], "Al174": [2.42, -0.75, 0.41], "O197": [0.12, 2.48, -0.67], "O170": [-1.28, 1.61, 1.56], "O206": [1.95, -1.13, -1.26], "O267": [-2.54, 0.36, -0.78], "Al262": [-2.43, 0.33, 1.13], "O233": [-2.13, -1.44, 1.07], "O154": [-0.37, 0.69, -2.7], "Al275": [-1.47, 2.04, -1.84], "Al189": [-2.71, -1.52, -0.94], "Al214": [3.56, -1.17, -1.99], "O177": [4.27, -0.64, -0.44], "O278": [3.71, 2.28, -0.94], "O157": [3.46, 0.32, -2.94], "Al200": [4.77, 1.38, -2.14], "O232": [-5.18, 1.35, -0.95], "Al255": [-5.59, 0.04, 0.33], "O161": [-5.47, 0.18, -2.97], "O162": [4.8, 2.93, -3.03]}}, "change of HSE06's formation energy in a cell of twice the area, eV": 0.0, "higher_forms_without_the_electronic_search": {"r²SCAN": [{"eV_higher": 0.28, "net_spin_moment_mu_B": 0, "new_bonds_angstrom": {"Al178–O286": 1.89, "O197–O286": 1.5, "Al275–O286": 1.93}, "broken_bonds_angstrom": {"O197–Al275": 2.91}}, {"eV_higher": 0.95, "net_spin_moment_mu_B": 0, "new_bonds_angstrom": {"Al178–O217": 1.97, "Al178–O286": 1.84, "O197–O286": 1.46, "Al276–O286": 2.06}, "broken_bonds_angstrom": {"Al178–O197": 2.48, "O237–Al262": 2.52}}, {"eV_higher": 1.02, "net_spin_moment_mu_B": 0, "new_bonds_angstrom": {"Al174–O286": 1.94, "O206–O286": 1.52, "Al276–O286": 1.79}, "broken_bonds_angstrom": {"O206–Al276": 2.58}}, {"eV_higher": 1.22, "net_spin_moment_mu_B": 0, "new_bonds_angstrom": {"O155–Al228": 2.02, "Al178–O217": 2.13, "Al200–O286": 1.79, "O212–Al228": 2.09, "Al218–O286": 1.75, "O278–O286": 1.47}, "broken_bonds_angstrom": {"O177–Al200": 2.87, "Al200–O278": 2.74}}, {"eV_higher": 1.66, "net_spin_moment_mu_B": 0, "new_bonds_angstrom": {"Al174–O286": 2.08, "Al178–O286": 1.91, "O207–Al273": 2.03, "O207–O286": 1.5, "O215–Al222": 2.29, "Al218–O286": 1.84}, "broken_bonds_angstrom": {"Al178–O207": 2.67, "O207–Al218": 2.52}}, {"eV_higher": 1.85, "net_spin_moment_mu_B": 0, "new_bonds_angstrom": {"O155–Al228": 1.99, "Al218–O286": 1.85, "O278–O286": 1.52}}, {"eV_higher": 2.21, "net_spin_moment_mu_B": 0, "new_bonds_angstrom": {"Al174–O286": 1.75, "O207–O286": 1.47, "Al218–O286": 1.88}, "broken_bonds_angstrom": {"Al174–O207": 2.61}}]}}, {"charge": "−1", "formation_energy_eV": {"HSE06": 1.99, "HISS": 2.38, "r²SCAN": 1.07}, "in_HSE06": {"net_spin_moment_mu_B": 1, "atoms": [{"atom": "O286", "bonds_angstrom": {"Al276": 1.841, "Al178": 1.868, "Al174": 2.206}, "bond_angles_degrees": [89.2, 91.3, 146.0], "iao_charge": -0.66}, {"atom": "O217", "bonds_angstrom": {"Al209": 1.711, "Al174": 1.739}, "bond_angles_degrees": [123.9], "iao_charge": -0.74, "iao_charge_in_the_clean_stack": -0.94}], "new_bonds_angstrom": {"Al174–O286": 2.21, "Al178–O286": 1.87, "Al276–O286": 1.84}, "largest_move_of_a_host_atom_angstrom": {"within 5 Å": 0.64, "beyond": 0.19}, "hirshfeld_spins": {"O286": 0.51, "O217": 0.39}, "hyperfine_couplings_MHz": [{"atom": "O286", "isotope": "O-17", "isotropic": -84.4, "principal_values": [-268.4, 7.1, 8.0]}, {"atom": "O217", "isotope": "O-17", "isotropic": -58.5, "principal_values": [-201.9, 12.3, 14.0]}, {"atom": "O197", "isotope": "O-17", "isotropic": -14.2, "principal_values": [-26.6, -8.1, -7.9]}, {"atom": "Al209", "isotope": "Al-27", "isotropic": -16.2, "principal_values": [-18.0, -16.3, -14.3]}], "localised_orbitals": [{"eV": 2.71, "spin": "down", "filling": 0.0, "share_on_the_near_atoms": 0.94, "largest_shares": {"O286": 0.47, "O217": 0.37}}], "included_correction_for_periodic_images_eV": 0.1, "near_atoms_angstrom": {"O286": [0.01, 0.17, -0.12], "Al276": [0.25, -0.7, -1.73], "O217": [0.32, -1.26, 1.39], "Al178": [0.37, 1.71, 0.87], "Al174": [1.83, -0.81, 0.64], "O234": [-0.91, -2.05, -1.04], "O207": [2.06, 0.89, 1.08], "O206": [1.93, -1.18, -1.08], "Al209": [-0.78, -2.38, 0.72], "O170": [-1.31, 1.64, 1.57], "O197": [0.15, 2.59, -0.65], "Al262": [-2.43, 0.33, 1.12], "O267": [-2.56, 0.34, -0.78], "O154": [-0.33, 0.73, -2.71], "O233": [-2.27, -1.45, 1.1], "Al275": [-1.4, 2.09, -1.86], "Al189": [-2.75, -1.52, -0.94]}}, "change of HSE06's formation energy in a cell of twice the area, eV": -0.03, "higher_forms_without_the_electronic_search": {"HSE06": [{"eV_higher": 0.21, "net_spin_moment_mu_B": 1, "new_bonds_angstrom": {"Al178–O286": 1.87, "Al275–O286": 1.99, "Al276–O286": 1.96}, "broken_bonds_angstrom": {"O197–Al275": 3.04}}], "r²SCAN": [{"eV_higher": 0.15, "net_spin_moment_mu_B": 1, "new_bonds_angstrom": {"Al178–O286": 1.88, "Al275–O286": 1.99, "Al276–O286": 1.96}, "broken_bonds_angstrom": {"O197–Al275": 3.07}}]}}, {"charge": "−2", "formation_energy_eV": {"HSE06": 2.88, "HISS": 3.47, "r²SCAN": 1.53}, "in_HSE06": {"net_spin_moment_mu_B": 0, "atoms": [{"atom": "O286", "bonds_angstrom": {"Al276": 1.793, "Al178": 1.821, "Al174": 1.884}, "bond_angles_degrees": [93.4, 96.6, 142.9], "iao_charge": -0.94}, {"atom": "Al224", "bonds_angstrom": {"O172": 1.828, "O205": 1.83, "O169": 1.855, "O217": 1.9, "O235": 2.059}, "iao_charge": 1.32, "iao_charge_in_the_clean_stack": 1.32}, {"atom": "O245", "bonds_angstrom": {"Al280": 1.692, "Al223": 1.705}, "bond_angles_degrees": [134.8], "iao_charge": -0.94, "iao_charge_in_the_clean_stack": -0.89}], "new_bonds_angstrom": {"Al174–O286": 1.88, "Al178–O286": 1.82, "O217–Al224": 1.9, "Al276–O286": 1.79}, "broken_bonds_angstrom": {"Al224–O245": 2.82}, "largest_move_of_a_host_atom_angstrom": {"within 5 Å": 1.19, "beyond": 0.27}, "localised_orbitals": [{"eV": -0.32, "spin": "both", "filling": 1.0, "share_on_the_near_atoms": 0.53, "largest_shares": {"O286": 0.23, "O217": 0.13, "O197": 0.09, "O169": 0.05}}], "included_correction_for_periodic_images_eV": 0.36, "near_atoms_angstrom": {"O286": [0.12, 0.06, -0.11], "Al178": [0.36, 1.63, 0.79], "Al276": [0.22, -0.68, -1.74], "Al174": [1.7, -0.77, 0.49], "O217": [0.65, -1.64, 1.66], "O234": [-0.87, -2.1, -0.97], "O207": [2.06, 0.89, 1.08], "Al209": [-0.65, -2.35, 0.81], "O170": [-1.28, 1.6, 1.57], "O206": [1.94, -1.2, -1.22], "O267": [-2.53, 0.32, -0.74], "O197": [0.12, 2.59, -0.67], "Al262": [-2.43, 0.32, 1.16], "O233": [-2.16, -1.45, 1.14], "O154": [-0.34, 0.75, -2.73], "Al275": [-1.38, 2.1, -1.86], "Al189": [-2.69, -1.54, -0.88], "O169": [2.94, -1.9, 1.29], "O205": [1.08, -0.53, 3.74], "Al224": [2.05, -1.84, 2.92], "O172": [1.58, -3.54, 3.42], "O235": [3.94, -1.28, 3.54], "O245": [2.4, -2.11, 5.71], "Al223": [1.66, -3.6, 6.09], "Al280": [3.85, -1.36, 6.14]}}, "change of HSE06's formation energy in a cell of twice the area, eV": 0.03, "higher_forms_without_the_electronic_search": {"HSE06": [{"eV_higher": 0.11, "net_spin_moment_mu_B": 0, "new_bonds_angstrom": {"Al178–O286": 1.72, "Al192–O263": 2.26, "Al194–O281": 1.92, "Al214–O238": 2.08, "O215–Al222": 2.29, "Al275–O286": 1.91, "Al276–O286": 1.81}, "broken_bonds_angstrom": {"Al178–O281": 3.03, "O197–Al275": 3.32, "Al220–O282": 2.56, "O238–Al279": 2.37}}], "r²SCAN": [{"eV_higher": 0.06, "net_spin_moment_mu_B": 0, "new_bonds_angstrom": {"Al178–O286": 1.72, "Al192–O263": 2.28, "Al194–O281": 1.93, "Al214–O238": 2.07, "O215–Al222": 2.28, "Al275–O286": 1.92, "Al276–O286": 1.81}, "broken_bonds_angstrom": {"Al178–O281": 3.03, "O197–Al275": 3.33, "Al220–O282": 2.57, "O238–Al279": 2.35}}]}}], "to_add_to_HSE06's_formation_energies_eV": {"with O from amorphous Al₂O₃ that is in equilibrium with the element Al": 5.0}, "charges_tried_and_not_held": {"r²SCAN": {"+2": "a hole lay in the stack's own filled states, wholly or in part"}}, "agreement_of_the_functionals": {"formation_energies_of_one_sign": "3 of 3"}, "run_times": ["r²SCAN relaxation in our DFT code, 26 runs (285 to 286 atoms): 92 to 1,104 s each on 16 vCPUs (AMD EPYC, Intel Xeon).", "search of the defect's forms with the learned potential PET-MAD, 2 runs (286 atoms): 713 to 989 s each on 16 vCPUs (AMD EPYC).", "r²SCAN single point with a search for lower states in our DFT code, 4 runs (285 to 286 atoms): 141 to 353 s each on 16 vCPUs (AMD EPYC, AMD EPYC 9755).", "r²SCAN rough single points on the proposed forms in our DFT code, 7 runs (286 atoms): 132 to 243 s each on 16 vCPUs (AMD EPYC, AMD EPYC 9755, Intel Xeon).", "relaxations with a learned potential, and not DFT, 7 runs (286 atoms): 10 to 31 s each on one shared H100.", "HSE06 relaxation in our DFT code, 3 runs (285 to 286 atoms): 317 to 444 s each on 16 vCPUs (AMD EPYC, Intel Xeon 6975P-C).", "HSE06 single point with a search for lower states in our DFT code (285 atoms): 611 s on 32 vCPUs (AMD EPYC).", "HSE06 relaxation in our DFT code, 5 runs (286 to 571 atoms): 30 to 119 s each on one H100.", "HSE06 relaxation in our DFT code (286 atoms): 595 s on 32 vCPUs (AMD EPYC).", "HSE06 single point with a search for lower states in our DFT code, 4 runs (286 atoms): 42 to 53 s each on one H100.", "HISS single point with a search for lower states in our DFT code, 3 runs (286 atoms): 55 to 79 s each on one H100.", "HISS single point with a search for lower states in our DFT code (285 atoms): 607 s on 32 vCPUs (AMD EPYC).", "TASK single point with a search for lower states in our DFT code, 3 runs (286 atoms): 13 to 17 s each on one H100.", "TASK single point with a search for lower states in our DFT code (285 atoms): 132 s on 16 vCPUs (AMD EPYC).", "r²SCAN relaxation in our DFT code (285 atoms): 13 s on one H100.", "HSE06 relaxation in our DFT code (570 atoms): 684 s on 60 vCPUs (Intel Xeon)."]}